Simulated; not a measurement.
{"formula": "RuSi", "space_group": "C2/m", "property": "relaxed structure and formation energy", "method": {"name": "r²SCAN", "program": "dft", "known_error": "On alloys and other crystals with few anions or none in our tests, it missed measured formation enthalpies by 0.05 eV per atom and volumes by 1.5% on average. Its competing phases and elements may have used one too. Put on one zero, their energies agreed within 0.13 meV per atom in nine of ten, but about one magnetic run in fifty ended in another state."}, "notes": ["A learned potential took the relaxation's first steps, and DFT finished it. No distortion of lower symmetry was looked for, except any that an order of spins or orbitals brings, so the crystal may be unstable against one.", "The hull is built from a list of measured and predicted phases of these elements, in the same method. Most of those were relaxed by a learned potential and then loosely by DFT, which in a few left the potential's cell as it was.", "In our tests the cohesive energies of 22 transition metals missed by 0.4 eV per atom on average, and a compound carries its elements' errors in proportion.", "The states at the Fermi level are averaged over about 0.1 eV.", "The formation energy is relative to hcp Ru and diamond Si."], "values": {"formation_energy_eV_per_atom": -0.561, "energy_above_hull_meV_per_atom": 98, "cohesive_energy_eV_per_atom": 6.04, "band_gap_eV": 0.0, "states_at_fermi_level_per_eV_per_atom": 0.44, "unenhanced_sommerfeld_coefficient_mJ_per_K2_per_mol_of_atoms": 1.03, "density_g_per_cm3": 8.45, "volume_Å3_per_atom": 12.69, "magnetic_order": "none", "dimensions_of_bonding": 3, "is_polar": false, "nearest_neighbours_Å": {"Ru–Si": 2.43}, "neighbours": {"Ru": "7 Si at 2.43 to 2.59 Å and 6 Ru at 2.78 to 3.03 Å", "Si": "7 Ru at 2.43 to 2.59 Å and 5 Si (2 at 2.72, 2 at 2.86 and 1 at 2.92 Å)"}, "lowest_mixture_of_other_formulas": [{"formula": "Ru4Si3", "space_group": "Pnma", "share_of_atoms": 0.583, "formation_energy_eV_per_atom": -0.555, "structure_is_from": "the Materials Project"}, {"formula": "Ru2Si3", "space_group": "Pbcn", "share_of_atoms": 0.417, "formation_energy_eV_per_atom": -0.623, "structure_is_from": "the Materials Project"}], "energy_above_that_mixture_meV_per_atom": 22}, "measured": ["Measured on RuSi (P213): band gap 0.26 eV (electrical transport).", "Measured on RuSi (P213): band gap 0.31 eV (activated resistivity).", "Measured on RuSi (cubic): density 8.246 g/cm³.", "Measured on RuSi (cubic, T^4, P213): density 8.3 g/cm³.", "Measured on RuSi (cubic): density 8.3 g/cm³ (from unit cell size, the other of two cubic modifications, X-ray powder diffraction).", "Measured on RuSi (phase not stated): formation enthalpy -67 kJ/mol (298 K).", "Measured on RuSi (phase not stated): formation enthalpy -84.098 kJ/mol.", "Measured on RuSi (phase not stated): formation enthalpy -84.5 kJ/mol (298 K)."], "structure": {"cell": {"a": 8.761, "b": 2.862, "c": 4.217, "beta": 106.31}, "sites": [["Ru", "4i", 0.1184, 0, 0.2984], ["Si", "4i", 0.3755, 0, 0.1868]], "relaxed_in": "r²SCAN", "before_relaxation": {"source": "a calculated one from the Alexandria database", "space_group": "C2/m", "cell": {"a": 8.815, "b": 2.888, "c": 4.253, "beta": 106.22}, "sites": [["Ru", "4i", 0.1184, 0, 0.2979], ["Si", "4i", 0.3755, 0, 0.1872]]}}, "notes_on_the_results": {"notes": ["The crystal lies 98 meV per atom above another structure of this formula, one from the Materials Project in space group P2_13. That structure has a formation energy of −0.660 eV per atom and 13.0 Å³ per atom, and is listed with 8 atoms in its primitive cell. On its own mesh of k-points, that structure's gap is 0.3 eV in r²SCAN (a full calculation, which looks between those k-points, may find it up to 1 eV narrower, or closed). The Materials Project or the COD lists a sample in that space group.", "No lower state came from starting with parallel or opposed spins."]}, "run_times": {"relaxation_and_ground_state": ["The learned potential PET-MAD, first guess at the structure, which DFT may not use (4 atoms): 11 s on 4 vCPUs (AMD EPYC).", "r²SCAN single point, 10 runs: from 7 s (4 atoms, 200 k-points, spin-polarised) to 15 s (8 atoms, 336 k-points, spin-polarised, light settings) on 4 vCPUs (AMD EPYC), summing to 1.9 min.", "r²SCAN single point, 2 runs (8 atoms, 384 k-points, spin-polarised, light settings): 7 to 9 s each on 16 vCPUs (AMD EPYC).", "r²SCAN relaxation, 2 runs (4 atoms, 6 steps): 10 s (864 k-points) and 27 s (4,608 k-points) on 16 vCPUs (AMD EPYC).", "r²SCAN single point with band energies (4 atoms, 960 k-points, bands at 1,148 k-points): 8 s on 16 vCPUs (AMD EPYC).", "Together these used 24 vCPU-minutes."]}}